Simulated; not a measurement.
{"series": "Al(CH3CH(CH2)CH3)3* + TiCpCl3* → Al(CH3CH(CH2)CH3)3Cl* + TiCpCl2* (CH3CH(CH2)CH3 is isobutyl, C4H9) (Cp is cyclopentadienyl, C5H5), on the clean faces of conductors", "what_changes": "the face", "about": "These values are gathered from the members' own records, and the series may have further members that aren't given here. A pair of members is compared in the methods that have both. The methods disagree on it if two put it in opposite orders, each by more than any stated margin, and it's otherwise too close to tell if one is within that margin. Signs are counted likewise. A percentage is null where the mean size is within the margin. Agreement between methods doesn't show that they're right.", "quantities": [{"quantity": "the reaction's energy, in eV", "methods_and_checks": ["Plane-wave PAW DFT. rev-vdW-DF2 made the structures and vibrations, from starts that learned potentials proposed, and r²SCAN+rVV10, optB88-vdW and RPBE are single points on those structures. optB88-vdW is close kin to rev-vdW-DF2, so their agreement shows little, and RPBE has no dispersion, so it binds large fragments too weakly. A star marks what is adsorbed. Each fragment is alone in its cell on a clean face, where a film that grows is crowded and rough. Energies are electronic, with no zero-point energy unless they say so. Against 9 binding energies of H, O and small molecules on Ru, Rh and Ir, derived from measurements, the mean absolute error was 0.33 eV (29% of the mean size) in rev-vdW-DF2, 0.49 (43%) in r²SCAN+rVV10, 0.33 (29%) in optB88-vdW and 0.29 (25%) in RPBE. In rev-vdW-DF2, all of them were too strong. RPBE's error is mostly that of NH₃ and two alkanes, which it binds too weakly or not at all. In rev-vdW-DF2, 7 differences between them of over 0.2 eV (0.61 on average) were 25% off, and 100% had the right sign. So rev-vdW-DF2 missed our pass mark (0.2 eV and 25%, with differences under 50% off and 85% right in sign). Trends between faces are barely tested. No measured case had a halogen, a precursor or a large ligand, or was on Mo or a compound. In all 26 whole reactions that were checked against tabulated enthalpies (of metal halides, carbonyls and RuO₄), all four methods put the way from the gaseous precursor to the film too far uphill, by a mean 1.6 to 1.9 eV a molecule (47% to 57% of the mean size). Their spread doesn't show this error, and how it's shared among the steps is unknown."], "members": [{"member": "Al₃Ti(110)", "note": "TiCpCl3* is taken as it lands from the gas, with no full bond from its Ti to the slab. A form with one may be much lower, and may be the one in which it lands on another face. TiCpCl3* has a moment in r²SCAN+rVV10 that differs from rev-vdW-DF2's by over 2 μB, so that energy may include the slab's own magnetism. TiCpCl2* has a moment in r²SCAN+rVV10 that differs from rev-vdW-DF2's by over 2 μB, so that energy may include the slab's own magnetism.", "rev-vdW-DF2": -0.95, "r²SCAN+rVV10": -0.91, "optB88-vdW": -0.95, "RPBE": -0.74}, {"member": "γ-TiAl(110)", "note": "TiCpCl3* is taken as it lands from the gas, with no full bond from its Ti to the slab. A form with one may be much lower, and may be the one in which it lands on another face. TiCpCl3* has a moment, but r²SCAN+rVV10 would make the whole slab a magnet. So that method ran without spin, and its energy includes rev-vdW-DF2's change with spin, of -0.10 eV. TiCpCl3* has a moment in RPBE that differs from rev-vdW-DF2's by over 2 μB, so that energy may include the slab's own magnetism. TiCpCl2* has a moment, but r²SCAN+rVV10 would make the whole slab a magnet. So that method ran without spin, and its energy includes rev-vdW-DF2's change with spin, of -0.02 eV. TiCpCl2* has a moment in RPBE that differs from rev-vdW-DF2's by over 2 μB, so that energy may include the slab's own magnetism.", "rev-vdW-DF2": -1.06, "r²SCAN+rVV10": -1.0, "optB88-vdW": -1.11, "RPBE": -0.72}]}, {"quantity": "the barrier, as the rise from the reactants to the highest of them, the top and the products, in eV"}]}